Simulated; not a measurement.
{"material": "amorphous Hf₇₆Al₂₄ oxide", "family": "amorphous high-κ oxides", "design": {"base": "Hf", "second": "Al", "second_percent": 24, "third": null, "third_percent": 0, "fourth": null, "fourth_percent": 0, "nitrogen": 0}, "nominal_atomic_percent": {"Al": 8.33, "Hf": 26.39, "O": 65.28}, "method": "One cell of this glass, which learned potentials quenched from the melt and DFT then relaxed. One cell's values scatter about the glass's. Springs kept the hot anions from pairing. So fast a quench leaves more disorder than a real glass has, and the composition may really crystallise or unmix. VASP then calculated the cells in r²SCAN+rVV10 at one k-point, without spin. A cell counts as relaxed if no force is over 0.15 eV/Å. A learned potential proposes how the ions follow a strain or a field, and directions in which it slides are pinned. That can leave one cell's modulus a fifth too high. The moduli are Voigt's averages, an upper bound. Neighbours are counted within 1.32 times the cation's usual distance to its three nearest anions, and their means are over the cations. The mean bond length averages each kind of bond's median. The formation energy is from the elements' crystals and molecules, whose runs had their own cutoff and k-meshes, with no correction. The electrons' responses are plain r²SCAN's. The spectrum is of independent electrons on a finer mesh, with the empty bands raised by HSE06's shift. Tauc's line is fitted where α is 30,000 to 200,000 per cm, and no gap is given where it ends well below the cells' lowest transitions. The index is at 633 nm, from ε∞ in a finite field, with that spectrum's dispersion.", "check_against_measurements": {"summary": "Against measurements on dense films and bulk glasses of oxides and oxynitrides, this method's mean error, and its root-mean-square error in a change, were: density 1% low and 5% (45 cases); Young's modulus 18% low and 21% (29 cases); index 1% high and 3% (34 cases); dielectric constant κ 3% low and 37% (76 cases); Tauc gap 13% low and 23% (31 cases, and 1 with no value). Over amorphous materials of all sorts, they were 1% high and 2% for 50 bond lengths, and 1% high and 13% for 53 coordination numbers. No formation energy or thermal conductivity was compared.", "properties": {"density": {"bar": "met", "least_change_taken_as_resolved": "12%"}, "Young's modulus": {"bar": "missed, with an error in a change of 21% (23% among films), against a bar of 11% and 64% for predicting no change", "least_change_taken_as_resolved": "26%"}, "refractive index": {"bar": "missed, with an error in a change of 4.1% among films, against a bar of 3.5% and 19% for predicting no change", "least_change_taken_as_resolved": "7%"}, "dielectric constant κ": {"bar": "missed, with an error in a change of 37% (45% among films), against a bar of 15% and 90% for predicting no change", "least_change_taken_as_resolved": "57%"}, "Tauc gap": {"bar": "missed, with an error in a change of 23%, against a bar of 9% and 39% for predicting no change", "least_change_taken_as_resolved": "26%"}, "mean bond length": {"bar": "missed, with an error in a change of 2.7% among films, against a bar of 2% and 22% for predicting no change", "least_change_taken_as_resolved": "4%"}, "mean coordination number": {"bar": "missed, with an error in a change of 13% (15% among films), against a bar of 10% and 69% for predicting no change", "least_change_taken_as_resolved": "17%"}}}, "atoms_in_the_cell": {"Al": 8, "Hf": 26, "O": 64}, "density_g_per_cm3": 8.379, "youngs_modulus_gpa": 149.82, "mean_coordination": 6.118, "mean_bond_length_angstrom": 2.069, "formation_energy_ev_per_atom": -3.614, "bulk_modulus_gpa": 105.34, "shear_modulus_gpa": 59.313, "failures": [], "structure_from_the_learned_potential": {"cubic_cell_side_angstrom": 10.564, "positions_angstrom": {"Al": [[0.764, 7.759, 2.959], [10.508, 7.218, 5.566], [3.082, 7.912, 5.115], [1.849, 2.403, 4.513], [0.754, 10.291, 5.885], [5.046, 4.902, 1.295], [7.673, 5.709, 1.58], [9.514, 1.959, 1.532]], "Hf": [[6.208, 2.138, 1.639], [5.05, 6.911, 9.014], [9.161, 9.217, 7.848], [4.819, 2.149, 8.694], [7.096, 9.812, 5.44], [5.73, 8.165, 2.352], [0.897, 1.649, 8.935], [1.99, 7.489, 8.095], [9.216, 1.378, 4.443], [2.519, 2.747, 1.047], [2.386, 6.09, 0.521], [7.706, 6.279, 7.161], [8.625, 9.035, 2.627], [8.409, 1.671, 7.542], [0.077, 4.387, 6.841], [3.627, 10.086, 10.257], [2.454, 5.187, 3.841], [5.285, 2.065, 4.794], [8.124, 4.28, 4.469], [3.574, 10.562, 6.569], [4.7, 5.075, 6.463], [0.854, 10.255, 1.206], [9.525, 7.286, 10.434], [8.002, 4.037, 9.602], [7.018, 10.119, 10.14], [3.497, 10.235, 3.261]], "O": [[4.325, 10.504, 8.437], [9.278, 2.943, 5.878], [1.315, 3.985, 5.179], [10.359, 8.428, 1.466], [6.846, 5.744, 9.053], [6.65, 3.079, 3.516], [4.341, 9.337, 1.448], [5.965, 6.223, 2.054], [3.636, 6.209, 5.157], [3.559, 5.338, 2.209], [0.633, 1.112, 4.653], [7.905, 0.048, 3.788], [1.236, 3.242, 7.874], [6.741, 4.19, 0.882], [1.841, 4.318, 0.091], [4.201, 8.329, 3.732], [0.482, 1.82, 0.589], [7.997, 1.841, 0.691], [6.89, 2.535, 8.62], [7.012, 8.386, 3.871], [8.987, 5.357, 0.293], [8.427, 5.493, 3.098], [8.862, 4.729, 7.888], [8.9, 9.289, 9.961], [8.01, 7.48, 1.347], [6.735, 4.816, 5.872], [9.783, 0.319, 2.283], [9.979, 0.469, 8.297], [9.113, 7.279, 8.46], [0.36, 8.662, 6.726], [9.933, 8.216, 4.054], [5.166, 10.233, 5.262], [0.845, 6.23, 6.947], [4.361, 5.761, 10.489], [5.703, 6.818, 7.072], [9.356, 10.547, 6.013], [2.955, 1.793, 9.727], [3.365, 6.132, 7.971], [2.291, 9.626, 4.985], [4.21, 3.797, 4.893], [0.919, 6.977, 9.887], [1.486, 7.075, 4.534], [5.922, 8.578, 9.783], [4.629, 3.985, 8.125], [3.251, 1.326, 4.671], [4.508, 3.157, 1.144], [9.47, 2.677, 9.048], [3.295, 8.069, 9.713], [4.671, 1.763, 6.765], [2.053, 3.194, 2.947], [6.982, 9.764, 1.544], [9.324, 2.846, 3.069], [2.642, 0.691, 1.608], [7.436, 10.443, 7.981], [5.135, 1.037, 2.969], [5.499, 0.96, 10.5], [7.955, 8.261, 6.456], [1.557, 10.108, 9.928], [3.268, 8.482, 6.845], [7.207, 1.462, 5.71], [1.852, 9.114, 2.535], [1.717, 0.588, 7.152], [9.289, 5.837, 5.614], [1.264, 6.225, 2.232]]}}, "structure_relaxed_by_dft": {"cubic_cell_side_angstrom": 10.523, "positions_angstrom": {"Al": [[0.735, 7.741, 2.964], [10.449, 7.156, 5.572], [3.088, 7.869, 5.079], [1.852, 2.397, 4.541], [0.752, 10.221, 5.829], [4.993, 4.859, 1.325], [7.591, 5.699, 1.572], [9.543, 2.035, 1.533]], "Hf": [[6.231, 2.112, 1.624], [4.997, 6.819, 8.984], [9.152, 9.184, 7.82], [4.83, 2.157, 8.673], [7.072, 9.767, 5.437], [5.74, 8.144, 2.29], [0.959, 1.641, 8.852], [1.955, 7.442, 8.054], [9.189, 1.4, 4.424], [2.514, 2.742, 1.058], [2.342, 6.056, 0.526], [7.643, 6.272, 7.119], [8.578, 9.038, 2.617], [8.401, 1.67, 7.489], [0.06, 4.274, 6.949], [3.604, 10.035, 10.214], [2.36, 5.157, 3.834], [5.285, 2.042, 4.771], [8.133, 4.314, 4.451], [3.57, 10.51, 6.549], [4.662, 5.033, 6.415], [0.823, 10.217, 1.169], [9.456, 7.26, 10.401], [7.988, 4.032, 9.581], [6.959, 10.044, 10.031], [3.477, 10.192, 3.234]], "O": [[4.343, 10.447, 8.413], [9.244, 2.929, 5.88], [1.249, 3.968, 5.181], [10.277, 8.4, 1.473], [6.821, 5.751, 9.067], [6.673, 3.039, 3.504], [4.334, 9.315, 1.434], [5.892, 6.176, 2.106], [3.602, 6.165, 5.109], [3.478, 5.253, 2.195], [0.642, 1.097, 4.632], [7.88, 0.064, 3.793], [1.454, 3.181, 7.755], [6.68, 4.195, 0.871], [1.788, 4.284, 0.07], [4.197, 8.298, 3.697], [0.507, 1.823, 0.548], [8.065, 2.042, 0.623], [6.928, 2.485, 8.621], [6.976, 8.375, 3.842], [8.945, 5.344, 0.325], [8.409, 5.517, 3.06], [8.744, 4.741, 7.842], [8.86, 9.258, 9.93], [7.869, 7.492, 1.329], [6.687, 4.799, 5.821], [9.733, 0.37, 2.255], [9.893, 0.493, 8.35], [9.056, 7.251, 8.436], [0.378, 8.608, 6.717], [9.887, 8.225, 4.067], [5.15, 10.197, 5.249], [0.785, 6.156, 6.971], [4.304, 5.7, 10.472], [5.653, 6.79, 7.041], [9.355, 10.521, 6.014], [2.982, 1.768, 9.703], [3.318, 6.065, 7.922], [2.286, 9.57, 4.955], [4.168, 3.739, 4.88], [0.88, 6.965, 9.862], [1.457, 7.048, 4.538], [5.854, 8.496, 9.8], [4.733, 4.012, 8.14], [3.244, 1.305, 4.677], [4.507, 3.105, 1.181], [9.626, 2.827, 8.796], [3.254, 8.001, 9.683], [4.659, 1.765, 6.754], [2.015, 3.15, 2.954], [6.993, 9.839, 1.51], [9.352, 2.892, 3.081], [2.618, 0.68, 1.58], [7.394, 10.356, 7.906], [5.117, 1.029, 2.954], [5.517, 0.972, 10.444], [7.97, 8.216, 6.406], [1.545, 10.059, 9.852], [3.26, 8.429, 6.818], [7.195, 1.44, 5.704], [1.825, 9.074, 2.502], [1.692, 0.536, 7.128], [9.234, 5.798, 5.588], [1.207, 6.194, 2.241]]}}, "run_times": ["melt and quench on the learned potential PET-MAD-S 1.6 (with VASP's single points, to correct its pressure), 5 runs (98 atoms): 4,718 to 8,728 s each on 4 vCPUs (AMD EPYC, Intel Xeon).", "r²SCAN+rVV10 relaxation in VASP, 6 runs (98 atoms): 224 to 883 s each on 16 vCPUs (AMD EPYC, Intel Xeon).", "r²SCAN response to a field in VASP, 4 runs (98 atoms): 670 to 1,563 s each on 16 vCPUs (AMD EPYC, Intel Xeon).", "r²SCAN+rVV10 force constants in VASP, 4 runs (98 atoms): 545 to 788 s each on 16 vCPUs (AMD EPYC, Intel Xeon).", "r²SCAN+rVV10 elastic constants in VASP, 6 runs (98 atoms): 684 to 1,573 s each on 16 vCPUs (AMD EPYC, Intel Xeon).", "HSE06 levels in VASP, 4 runs (98 atoms): 147 to 276 s each on 16 vCPUs (AMD EPYC).", "r²SCAN optical spectrum in VASP, 4 runs (98 atoms): 454 to 995 s each on 16 vCPUs (AMD EPYC).", "melt and quench on the learned potential PET-MAD-S 1.6 (98 atoms): 4,711 s on 4 vCPUs (AMD EPYC)."]}